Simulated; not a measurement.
{"formula": "Rb4Au2O", "space_group": "I4/mmm", "property": "refractive index and optical absorption", "method": {"name": "r²SCAN by independent particles, moved to HSE06's gap, without excitons, local fields, phonons or spin–orbit coupling", "program": "dft", "known_error": "In our tests on 54 crystals with direct gaps over 1.2 eV, it missed the refractive index measured below the gap by 3% on average, while Abbe numbers were about a quarter too high, and absorption near the edge was often only half the measured."}, "notes": ["The onsets share the error of HSE06's gap. In our tests on 150 semiconductors to which it gave 1 to 4 eV, HSE06 missed the measured gap by 0.3 eV on average, and was up to about 1 eV too narrow in ionic ones.", "Coordinates of k are in the reciprocal axes of the conventional cell.", "The remaining notes are on the crystal's structure and ground state.", "In an intermetallic compound, boride, carbide or silicide of a transition metal, the gap in r²SCAN can be too wide as well as too narrow."], "caution": "Some of these results are doubtful; see the notes after them.", "structure": {"cell": {"a": 5.478, "c": 17.281}, "sites": [["Rb", "4c", 0, 0.5, 0], ["Rb", "4e", 0, 0, 0.1553], ["Au", "4e", 0, 0, 0.3589], ["O", "2a", 0, 0, 0]], "relaxed_in": "r²SCAN", "starting_structure": "a calculated one, made by putting other elements into a structure from the Materials Project or the Crystallography Open Database and relaxing it with the learned potential PET-OMat"}, "values": {"refractive_index_at_long_wavelengths": 1.98, "electronic_permittivity": 3.93, "refractive_index_at_589_nm": 2.16, "refractive_index_at_589_nm_by_polarisation": {"across c": 1.99, "along c": 2.48}, "birefringence_at_long_wavelengths": 0.106, "birefringence_at_589_nm": 0.495, "abbe_number": null, "onset_of_direct_absorption_at_1_per_μm_eV": 1.4, "onset_above_band_gap_eV": 0.1, "onset_of_direct_absorption_at_10_per_μm_eV": 2.57, "direct_absorption_at_589_nm_per_μm": 4.9, "efficiency_of_an_ideal_solar_cell_0.5_μm_thick_by_direct_absorption_percent": 28.2}, "ground_state": {"method": "r²SCAN", "program": "dft", "energy_above_hull_meV_per_atom": 24, "magnetic_order": "none"}, "notes_on_the_results": {"notes": ["Every transition is moved up by 0.74 eV, which makes the least direct gap 1.39 eV, as in HSE06. The band gap in HSE06 is 1.30 eV, and without phonons nothing is absorbed between the two.", "The transition across r²SCAN's least direct gap, at a point near k = (0.52, 0, 0), is weak: its Kane energy 2|p|²/m is 0.08 eV, as a mean over polarisations (0.12 across c and 0.00 along c). The first transition at that point whose mean Kane energy is 1 eV or more lies 2.67 eV higher.", "Some polarisation reaches 1 per μm at 1.39 eV, and at 1.90 eV all of them do, a spread of 0.51 eV. By axis, it is first reached at 1.39 eV across c and 1.90 eV along c.", "Up to 8 eV, the mean ε₂, smoothed by 0.1 eV, has peaks of 1.5 at 2.5 eV, 7.0 at 4.6 eV and 4.2 at 5.8 eV.", "Light of 589 nm lies above the direct gap, so the index there is the real part of a complex one, which we haven't tested and which can change fast with the wavelength. The mean index doesn't rise from 656 nm to 486, where it is 2.17 and 2.02, so it has no Abbe number.", "Sunlight (AM1.5G) offers 35.9 mA/cm² above the band gap of 1.30 eV, of which a film 500 nm thick on a mirror, with no reflection at its front, absorbs 30.7 by direct transitions. With only the radiative loss of a perfect absorber with that gap, a film's efficiency would be 28.2%. That is as uncertain as the absorption near the edge.", "The shift exceeds the gap that it corrects, so the strength of the absorption near the edge is uncertain. If p, d or f levels of Au form a band edge, spin–orbit coupling mixes them, which can brighten a weak or forbidden transition, though not one that parity forbids, and can shrink the spread between polarisations.", "Spin–orbit coupling, which is left out, narrows the band gap by 0.05 eV, but hardly changes the least direct one."]}, "run_times": {"this_property": ["HSE06 single point with band energies (7 atoms, 75 k-points, bands at 3 k-points): 19 s on 16 vCPUs (Intel Xeon).", "r²SCAN single point with independent-particle optics (7 atoms, 147 k-points, 85 bands, k·p interpolation between the k-points): 30 s on 4 vCPUs (Intel Xeon).", "r²SCAN single point with independent-particle optics (7 atoms, 147 k-points, 1 k-point for the optics, 13 empty bands): 12 s on 4 vCPUs (Intel Xeon).", "Together these used 7.9 vCPU-minutes."]}}